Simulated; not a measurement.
{"formula": "BaMoO4", "space_group": "I4_1/a", "property": "a first look at the phonon spectrum and its stability", "method": {"name": "harmonic phonons in a learned potential, starting from the crystal as relaxed in r²SCAN", "program": "the learned potential PET-MAD", "settings": {"potential": "PET-MAD"}, "run_in": "PET-MAD", "by_quantity": ["standard entropy: PET-MAD, harmonic, on a structure that the potential relaxed and DFT didn't, at 298 K", "heat capacity: PET-MAD, harmonic, at constant volume, on a structure that the potential relaxed and DFT didn't, at 298 K", "highest phonon at Γ without LO–TO splitting: PET-MAD, harmonic, on a structure that the potential relaxed and DFT didn't"], "in_general": "The potential, and not DFT, relaxes the crystal. Force constants come from moving each atom in a supercell. A potential has no electric fields or spins, so the LO–TO splitting is missing. In PET-MAD, 14 of 217 non-magnetic crystals known at room temperature have imaginary modes, and nine in ten of the stable ones' entropies lie within 8% of measured ones (CRC Handbook; Robie and Hemingway, 1995). The potential gives the forces, and no DFT is run. Our own scripts relax the crystal, and find the force constants and frequencies at the calculated wavevectors. phonopy interpolates, and the scripts sum over its modes."}, "notes": ["Harmonic phonons in the learned potential PET-MAD, which learned r²SCAN, from moving each atom in a supercell at least 11 Å across. The potential itself relaxed the crystal, to 16.75 Å³ per atom, and every value here is for that structure, which DFT didn't relax. The potential has no electric fields, so a polar insulator's LO–TO splitting is missing, and the top of its spectrum may be too low.", "Dispersion: every mode's frequency in cm⁻¹ along three lines from Γ, in the reciprocal axes of the conventional cell, up to the wave that doubles the primitive cell. A point with * is interpolated."], "values": {"has_no_imaginary_phonon_by_a_learned_potential": true, "lowest_optical_phonon_at_Γ_(negative_if_imaginary)_by_a_learned_potential_in_cm⁻¹": 77, "highest_phonon_at_Γ_without_the_LO_shift_by_a_learned_potential_in_cm⁻¹": 875, "lowest_phonon_among_the_waves_that_double_the_cell_(negative_if_imaginary)_by_a_learned_potential_in_cm⁻¹": 49, "most_imaginary_phonon_(negative_or_0_if_there_is_none)_by_a_learned_potential_in_cm⁻¹": 0, "top_of_the_phonon_spectrum_by_a_learned_potential_in_cm⁻¹": 887, "mean_phonon_frequency_by_a_learned_potential_in_cm⁻¹": 330, "ratio_of_the_lowest_phonon_gap's_upper_edge_to_its_lower_(1_if_there_is_no_gap)_by_a_learned_potential": 1.37, "zero-point_energy_by_a_learned_potential_in_meV_per_atom": 61.5, "vibrational_entropy_at_298_K_by_a_learned_potential_in_J/(K·mol_of_atoms)": 25.8, "harmonic_heat_capacity_at_298_K_by_a_learned_potential_in_J/(K·mol_of_atoms)": 19.5}, "structure": {"origin_choice": 2, "cell": {"a": 5.615, "c": 12.761}, "sites": [["Ba", "4a", 0, 0.25, 0.125], ["Mo", "4b", 0, 0.25, 0.625], ["O", "16f", 0.1209, 0.0177, 0.7025]], "relaxed_in": "r²SCAN", "starting_structure": "a measured one from the Crystallography Open Database"}, "notes_on_the_results": {"notes": ["Stability: no mode is imaginary at the wavevectors that were calculated, and the interpolation finds none between them, though it can miss a weak instability to a uniform strain.", "At Γ the optical modes are at 77 (×2), 77, 100 (×2), 108 (×2), 126, 134, 143 (×2), 145, 190 (×2), 195, 272, 307, 307 (×2), 312, 334, 346 (×2), 359, 360, 773 (×2), 775, 785 (×2), 812, 872 and 875 cm⁻¹. The whole spectrum's top is 887 cm⁻¹.", "On the zone's boundary, where a wave doubles the cell, the lowest mode at each point is 49 cm⁻¹ at q = (0, 0, 1), 56 cm⁻¹ at q = (1/2, 0, 1/2) and 56 cm⁻¹ at q = (1/2, 1/2, 0). The softest has 42% of its kinetic energy on Ba, 30% on Mo and 27% on O, and moves the atoms mostly perpendicular to c. O moves furthest. Here q is in the reciprocal axes of the conventional cell.", "Branches, with each element's share of their kinetic energy: 18 from 0 to 197 cm⁻¹ (45% O, 33% Ba, 22% Mo); 10 from 271 to 373 cm⁻¹ (92% O); 8 from 765 to 887 cm⁻¹ (84% O, 16% Mo). The widest gap between them spans 392 cm⁻¹. The lowest gap runs from 197 to 271 cm⁻¹, and the frequency of its upper edge is 1.37 times that of its lower edge.", "The mean frequency is 330 cm⁻¹. By element it is 99 for Ba, 277 for Mo and 402 for O. At 298 K the root-mean-square displacement along one axis, averaged over all directions, is 0.095 Å for Ba, 0.092 Å for Mo and 0.125 Å for O.", "The zero-point energy is 61.5 meV per atom, and the vibrational free energy, with it, is 21 meV per atom at 298 K, −85 at 600 K and −281 at 1000 K. At 298 K the entropy is 25.8 and the heat capacity at constant volume 19.5 J/(K·mol of atoms), which is 78% of 3R. These leave out anharmonicity, thermal expansion and any part of the electrons or spins.", "Along (ζ, 0, 0), ζ = 0: 0 (×3), 77 (×3), 100 (×2), 108 (×2), 126, 134, 143 (×2), 145, 190 (×2), 195, 272, 307, 307 (×2), 312, 334, 346 (×2), 359, 360, 773 (×2), 775, 785 (×2), 812, 872, 875; ζ = 1/2*: 60, 67, 68, 73, 86, 91, 104, 108, 111, 117, 122, 133, 146, 155, 167, 172, 179, 193, 282, 298, 310, 314, 323, 325, 342, 346, 352, 360, 772, 776, 785, 792, 803, 863, 871, 878; ζ = 1: 49 (×2), 63 (×2), 93 (×2), 94 (×2), 113 (×2), 126 (×2), 148 (×2), 160 (×2), 178 (×2), 307 (×2), 310 (×2), 326 (×2), 349 (×2), 356 (×2), 767 (×2), 790 (×2), 842 (×2), 880 (×2).", "Along (ζ, ζ, 0), ζ = 0: as above; ζ = 1/4*: 40, 47, 71, 72, 82, 83, 99, 102, 111, 111, 129, 132, 144, 155, 165, 174, 183, 197, 271, 297, 303, 317, 322, 333, 333, 346, 350, 371, 772, 780, 790, 794, 799, 820, 871, 878; ζ = 1/2: 56 (×2), 69 (×2), 88 (×2), 97 (×2), 118 (×2), 129 (×2), 143 (×2), 172 (×2), 184 (×2), 283 (×2), 306 (×2), 337 (×2), 340 (×2), 362 (×2), 781 (×2), 795 (×2), 823 (×2), 869 (×2).", "Along (0, 0, ζ), ζ = 0: as above; ζ = 1/2*: 32 (×2), 61, 70 (×2), 89, 100 (×2), 107 (×2), 125, 134, 146 (×2), 148, 182, 186 (×2), 286, 306 (×2), 315, 315, 331, 349 (×2), 357, 360, 770 (×2), 788 (×2), 808, 824, 872, 884; ζ = 1: 49 (×2), 63 (×2), 93 (×2), 94 (×2), 113 (×2), 126 (×2), 148 (×2), 160 (×2), 178 (×2), 307 (×2), 310 (×2), 326 (×2), 349 (×2), 356 (×2), 767 (×2), 790 (×2), 842 (×2), 880 (×2)."]}, "run_times": {"this_calculation": ["The learned potential PET-MAD, relaxation, and finite-displacement phonons in a supercell (96 atoms, 72 displacements): 37 s on 4 vCPUs (AMD EPYC).", "phonopy, phonon spectrum and thermal properties from given force constants (12 atoms): 3 s on 4 vCPUs (Intel Xeon).", "phonopy, phonon dispersion from given force constants (12 atoms): 2 s on 4 vCPUs (Intel Xeon).", "Together these used 2.8 vCPU-minutes."]}}